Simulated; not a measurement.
{"formula": "RaHgAs2O7", "space_group": "P-1", "property": "relaxed structure and formation energy", "method": {"name": "r²SCAN", "program": "dft", "known_error": "On oxides and halides in our tests, it missed measured formation enthalpies by 0.07 eV per atom and volumes by 1% on average."}, "notes": ["A learned potential took the relaxation's first steps, and DFT finished it. No distortion of lower symmetry was looked for, except any that an order of spins or orbitals brings, so the crystal may be unstable against one.", "The values with spin–orbit coupling rest on a further run, with no atom moved. All the others leave it out.", "The hull is built from a list of measured and predicted phases of these elements, in the same method. Most of those were relaxed by a learned potential and then loosely by DFT, which in a few left the potential's cell as it was.", "A label such as As1 counts that element's sites, in the structure's order.", "Our list of phases has no other structure of this formula, so none was compared.", "Nearly all the compounds of Ra from which the hull is built are copies of like elements' compounds, so a missing competing phase is likelier than usual.", "Radium has no stable isotope, so this crystal is radioactive.", "The gap in r²SCAN is typically 20 to 30% too narrow, by our tests."], "caution": "Some of these results are doubtful; see the notes after them.", "structure": {"cell": {"a": 5.858, "b": 7.487, "c": 8.072, "alpha": 102.54, "beta": 91.9, "gamma": 92.61}, "sites": [["Ra", "2i", 0.2337, 0.2597, 0.4282], ["Hg", "2i", 0.2203, 0.1571, 0.8991], ["As", "2i", 0.2775, 0.6651, 0.8943], ["As", "2i", 0.2691, 0.7617, 0.2973], ["O", "2i", 0.0769, 0.8146, 0.8781], ["O", "2i", 0.0339, 0.889, 0.311], ["O", "2i", 0.2423, 0.4626, 0.7635], ["O", "2i", 0.2557, 0.6098, 0.097], ["O", "2i", 0.2669, 0.6368, 0.444], ["O", "2i", 0.5008, 0.0941, 0.6845], ["O", "2i", 0.4605, 0.2311, 0.1132]], "relaxed_in": "r²SCAN", "before_relaxation": {"source": "a guess, made by putting other elements into another crystal's structure, with its cell estimated from like compounds, by learned potentials and a fit to DFT's volumes", "space_group": "P-1", "cell": {"a": 5.902, "b": 7.547, "c": 7.916, "alpha": 101.51, "beta": 90.93, "gamma": 96.95}, "sites": [["Ra", "2i", 0.1966, 0.2765, 0.4262], ["Hg", "2i", 0.1903, 0.1753, 0.9001], ["As", "2i", 0.2862, 0.6683, 0.8998], ["As", "2i", 0.3194, 0.7763, 0.3126], ["O", "2i", 0.091, 0.8155, 0.8933], ["O", "2i", 0.0987, 0.9004, 0.3224], ["O", "2i", 0.206, 0.4634, 0.7759], ["O", "2i", 0.2912, 0.6199, 0.1106], ["O", "2i", 0.3006, 0.6457, 0.4605], ["O", "2i", 0.4232, 0.0966, 0.6743], ["O", "2i", 0.449, 0.2339, 0.129]]}}, "values": {"formation_energy_eV_per_atom": -1.643, "energy_above_hull_meV_per_atom": 0, "cohesive_energy_eV_per_atom": 4.15, "band_gap_eV": 2.24, "gap_is_direct": false, "least_direct_gap_eV": 2.28, "density_g_per_cm3": 6.63, "volume_Å3_per_atom": 15.68, "magnetic_order": "none", "formation_energy_with_spin_orbit_eV_per_atom": -1.638, "band_gap_with_spin_orbit_eV": 2.19, "least_direct_gap_with_spin_orbit_eV": 2.24, "dimensions_of_bonding": 3, "is_polar": false, "nearest_neighbours_Å": {"As–O": 1.65, "Hg–O": 2.15, "Ra–O": 2.8}, "neighbours": {"Ra": "10 O at 2.80 to 3.21 Å", "Hg": "6 O at 2.15 to 2.74 Å", "As1 and As2": "4 O at 1.65 to 1.78 Å [AsO₄ tetrahedron, angles 103 to 116°]", "O1": "1 As at 1.68 Å, 2 Hg at 2.53 and 2.63 Å and 1 Ra at 2.96 Å", "O2 and O6": "1 As at 1.67 to 1.70 Å, 1 Hg at 2.18 to 2.41 Å (As–O–Hg 118 to 120°) and 2 Ra at 2.91 to 3.11 Å", "O3": "1 As at 1.65 Å, 1 Hg at 2.74 Å and 1 Ra at 2.80 Å", "O4": "2 As at 1.76 and 1.78 Å (128° apart)", "O5": "1 As at 1.66 Å and 3 Ra (1 at 2.80, 1 at 3.08 and 1 at 3.21 Å)", "O7": "1 As at 1.70 Å, 1 Hg at 2.15 Å (As–O–Hg 124°) and 1 Ra at 2.88 Å"}, "lowest_mixture_of_other_formulas": [{"formula": "Hg3(AsO4)2", "space_group": "P2_1/c", "share_of_atoms": 0.394, "formation_energy_eV_per_atom": -0.946, "structure_is_from": "the Materials Project"}, {"formula": "Ra2As2O7", "space_group": "P-1", "share_of_atoms": 0.333, "formation_energy_eV_per_atom": -2.226, "structure_is_by_analogy": true}, {"formula": "RaAs2O6", "space_group": "C2/c", "share_of_atoms": 0.273, "formation_energy_eV_per_atom": -1.876, "structure_is_by_analogy": true}], "energy_above_that_mixture_meV_per_atom": -17}, "notes_on_the_results": {"notes": ["The crystal's relaxation moved far from the starting structure.", "Through its 10 O, Ra shares a face with 1 Hg, edges with 4 Ra, 2 Hg and 3 As, and corners with 2 Ra, 1 Hg and 4 As. Through its 6 O, Hg shares a face with 1 Ra, edges with 2 Ra and 1 Hg, and corners with 1 Ra and 6 As. Through its 4 O, As1 shares corners with 3 Ra, 4 Hg and 1 As (As–O–As 128°). Through its 4 O, As2 shares edges with 3 Ra, and corners with 1 Ra, 2 Hg and 1 As (As–O–As 128°).", "The formation energy is relative to bcc Ra, solid Hg, black As (not its usual form) and O₂ molecules.", "No moments survive from a start with parallel spins.", "The band gap is indirect, from the zone-boundary point k = (0, 0.5, 0) to Γ. The least direct gap lies at Γ. Here k is in the reciprocal axes of the conventional cell."]}, "run_times": {"relaxation_and_ground_state": ["The learned potential PET-MAD, first guess at the structure, which DFT may not use (22 atoms): 18 s on 4 vCPUs (AMD EPYC).", "r²SCAN single point, 2 runs (22 atoms): 26 s (120 k-points) and 34 s (36 k-points, spin-polarised) on 16 vCPUs (Intel Xeon).", "r²SCAN single point (22 atoms, 18 k-points): 32 s on 4 vCPUs (Intel Xeon).", "r²SCAN relaxation (22 atoms, 36 k-points, 19 steps): 4.2 min on 16 vCPUs (Intel Xeon).", "r²SCAN single point with band energies, 2 runs (22 atoms, 24 k-points): 12 s (bands at 29 k-points) and 29 s (bands at 125 k-points) on 16 vCPUs (Intel Xeon).", "r²SCAN+SOC single point with band energies (22 atoms, 18 k-points, bands at 14 k-points): 2.5 min on 16 vCPUs (Intel Xeon).", "Together these used 2.3 vCPU-hours."]}}